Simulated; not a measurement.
{"material": "amorphous SiO₂/largely crystalline HfO₂ with an oxide layer of 75% Sc and 25% Be", "family": "dipole layers between amorphous silica and largely crystalline hafnia", "design": {"dopant": "Be", "codopant": "Sc", "share": 75}, "added_cations_1e14_per_cm2": {"Be": 1.81, "Sc": 5.44}, "method": "Learned potentials made this structure. NEP89 quenched the two films, and PET-MAD relaxed them, and then, with every mass set to 25 u, melted the middle of the stack at 5000 K, held it at 3200 K for 4.5 ps, cooled it to 1400 K in 9 ps and then to 100 K, and relaxed it. r²SCAN at 500 eV (PAW, Γ point, dipole correction) then relaxed it for up to 12 steps, towards 0.12 eV/Å. Atoms tagged 0 stayed where the potentials put them, and those tagged 2 moved as one body. The undoped stacks' and crystalline oxides' values were calculated beforehand in the DFT code, with the same PAW files. A threshold shift is the vacuum step of a blank, which is the same stack with a layer of HfO₂, less this stack's.", "check_against_measurements": "This method missed its check: for six elements, differences between mean shifts were 0.32 V off, where 0.25 was allowed and predicting no change gives 0.44. That supports a large change's direction, and not its size. The other quantities are unchecked. No measured shift was compared for Be. Measured with Sc alone, in other stacks: −0.05 V for a whole film of its oxide, with fixed charge taken out (Adachi et al., ECS Transactions 11(4), 157, 2007).", "limits": "There is no silicon channel, gate metal or fixed charge, and the layer was put at the interface by hand. The potentials have no explicit long-range electrostatics. PET-MAD's energies favour large dipoles more than r²SCAN's do, so it probably exaggerates differences between layers. The slab's free faces can set its gap. The melt's height is fixed by an assumed volume for each oxide, which the added thickness mostly repeats.", "note": "This is one small glass. Its step scatters from glass to glass by 0.6 to 1.2 V, depending on the layer, so only the mean of many is a prediction. A state's shares are as the DFT code divides it among the atoms, and another division would give other shares.", "zero_of_the_shifts": "The blank only adds HfO₂ to HfO₂, which should shift nothing, yet its vacuum step lies 0.26 ± 0.05 V from that of the stack with no layer, for an unknown cause. So the zero of these shifts is unsure by about that much, and those from the blank were mostly more negative than the measured ones. This layer's mean shift is negative from the blank and positive from the stack with no layer, so the calculation doesn't show which way it moves a threshold.", "threshold_shift_of_all_cells_V": {"mean": -0.103, "standard_error": 0.061, "cells": 128, "mean_from_the_stack_with_no_layer": 0.162}, "r2SCAN": {"vacuum_step_hafnia_less_silica_eV": -0.941, "slab_gap_eV": 4.279, "highest_filled_state_shares": {"O": 0.95, "Si": 0.0, "Hf": 0.05, "Be": 0.0, "Sc": 0.0}, "lowest_empty_state_shares": {"O": 0.4, "Si": 0.0, "Hf": 0.56, "Be": 0.0, "Sc": 0.05}, "threshold_shift_V": -0.761, "largest_force_left_eV_per_angstrom": 0.117, "dopants": {"Be": {"effective_coordination_number": 3.35, "oxygen_bond_angstrom": 1.584, "share_of_its_oxygens_on_Si": 0.33, "share_of_its_oxygens_on_Hf": 0.5}, "Sc": {"effective_coordination_number": 5.09, "oxygen_bond_angstrom": 2.078, "share_of_its_oxygens_on_Si": 0.48, "share_of_its_oxygens_on_Hf": 0.52}}, "Si_O_Si_bridges": 42, "oxygens_on_one_Si": 13, "O_O_bonds": 0}, "structure_from_the_learned_potentials": {"cell_angstrom": [10.5, 10.5, 28.0], "elements": "O O O O O Si Si Si Si O Si Si O O O O O O O O Si Si O O Si Si O O O O Si O O Si Si O O Si O O Si Si Si Si O Si O O O O O O Si Si O O O Si O O O O O Si O O O O O Si O O Hf O Hf Hf Hf Hf O O O O O O O O O O O Hf O O O O O O O O O O O O O O Hf Hf Hf O O O O O Hf Hf Hf O O O O O Hf Hf Hf Hf Hf Hf O Hf O Hf Hf O O O O O Hf Hf O O Hf O O O Be O Sc Sc Sc Sc Sc O O O O Be O O O O O Sc O", "tags": "0110100111100100111001010110001111000011111110111000011100000000001110012211112111212112212221211212122112122121212112121221222211221111212221121111111111111111111", "positions_angstrom": [[1.5, 6.109, 8.438], [9.358, 0.463, 9.579], [7.427, 5.662, 13.162], [9.453, 1.032, 5.111], [9.681, 6.782, 12.258], [4.208, 8.184, 6.116], [9.647, 2.476, 5.906], [8.513, 5.591, 12.004], [10.418, 7.89, 11.237], [3.588, 9.39, 10.271], [8.322, 4.478, 9.221], [3.072, 6.487, 8.304], [7.533, 4.379, 7.807], [1.342, 2.964, 11.923], [8.498, 3.562, 5.492], [2.8, 2.696, 7.43], [2.435, 1.715, 9.783], [9.242, 4.08, 12.215], [3.875, 7.767, 12.323], [9.347, 2.106, 7.469], [7.524, 4.675, 6.22], [8.323, 2.811, 11.578], [7.769, 8.031, 7.549], [2.055, 0.358, 14.41], [6.704, 9.218, 7.579], [10.47, 6.396, 8.6], [5.534, 8.042, 14.299], [3.265, 4.152, 5.345], [8.193, 6.123, 5.836], [9.105, 8.671, 5.309], [2.049, 1.648, 11.362], [9.622, 9.259, 11.556], [8.239, 8.382, 13.9], [9.889, 0.29, 11.089], [9.963, 10.041, 5.622], [0.976, 9.902, 5.103], [5.645, 8.907, 6.394], [2.952, 1.328, 8.294], [5.652, 0.387, 11.013], [9.089, 1.438, 11.934], [4.228, 7.188, 13.782], [3.12, 7.981, 10.919], [7.029, 8.022, 14.932], [3.227, 1.518, 14.113], [9.798, 4.944, 8.767], [2.338, 2.895, 5.873], [9.759, 4.923, 17.302], [3.491, 6.792, 9.858], [8.254, 3.041, 9.971], [3.351, 7.867, 7.469], [0.69, 3.065, 5.741], [9.98, 10.101, 7.244], [4.397, 5.188, 5.984], [4.928, 10.214, 9.753], [5.907, 9.154, 8.993], [4.532, 5.593, 13.657], [5.934, 4.643, 5.781], [2.359, 10.478, 5.718], [3.961, 5.355, 7.552], [3.424, 9.337, 5.296], [2.252, 0.192, 7.35], [2.692, 1.472, 5.123], [4.458, 0.77, 8.558], [8.807, 7.499, 6.442], [10.143, 7.243, 7.306], [4.354, 6.725, 5.369], [10.015, 7.354, 9.795], [7.221, 0.673, 13.885], [7.923, 5.522, 10.465], [9.003, 0.622, 8.026], [7.481, 0.161, 7.596], [1.521, 7.963, 11.29], [3.884, 4.934, 22.468], [5.034, 3.183, 22.893], [7.587, 8.562, 18.762], [7.874, 1.454, 18.793], [0.348, 8.482, 18.708], [1.207, 6.765, 15.409], [10.284, 3.192, 22.897], [1.367, 10.176, 19.274], [7.181, 9.44, 15.754], [1.378, 3.222, 19.022], [2.592, 3.19, 22.844], [9.209, 7.162, 18.733], [5.354, 4.934, 21.079], [0.968, 8.433, 16.827], [6.8, 6.65, 19.221], [5.353, 8.436, 21.077], [10.28, 10.192, 22.892], [5.309, 10.274, 16.431], [7.838, 10.19, 22.843], [7.88, 8.44, 20.885], [5.355, 1.437, 21.074], [9.478, 0.204, 14.866], [2.589, 10.187, 22.84], [7.177, 6.722, 15.869], [3.852, 0.199, 17.648], [2.633, 1.442, 20.885], [9.196, 9.734, 18.504], [2.631, 8.441, 20.88], [2.254, 2.78, 14.666], [5.031, 10.186, 22.89], [5.029, 6.684, 22.892], [6.4, 1.405, 16.919], [5.626, 3.267, 17.339], [1.219, 10.192, 21.367], [2.517, 1.315, 18.562], [7.882, 4.938, 20.888], [10.28, 6.689, 22.893], [9.824, 3.271, 15.246], [7.837, 6.693, 22.843], [7.1, 4.823, 17.558], [6.473, 3.186, 21.368], [0.708, 10.069, 15.475], [1.222, 3.193, 21.369], [4.19, 5.966, 18.641], [9.162, 3.176, 19.058], [7.884, 1.442, 20.886], [6.709, 10.309, 19.265], [7.841, 3.19, 22.844], [2.497, 5.052, 18.648], [3.882, 8.435, 22.466], [9.132, 8.439, 22.471], [8.535, 5.206, 18.909], [6.468, 6.686, 21.368], [9.135, 4.939, 22.472], [2.588, 6.691, 22.836], [3.887, 1.436, 22.468], [1.324, 6.65, 19.221], [10.426, 2.972, 17.401], [6.47, 10.188, 21.367], [0.103, 8.441, 21.081], [5.77, 8.428, 17.523], [6.498, 2.9, 19.16], [4.873, 4.855, 16.268], [3.119, 7.347, 14.947], [9.136, 1.441, 22.472], [5.656, 6.409, 17.466], [0.105, 1.445, 21.081], [2.633, 4.936, 20.883], [1.218, 6.69, 21.364], [3.795, 3.02, 18.076], [4.492, 0.51, 14.723], [0.103, 4.94, 21.079], [9.62, 7.577, 13.932], [0.454, 8.391, 14.286], [3.282, 4.511, 14.995], [8.229, 1.852, 15.255], [5.669, 1.186, 12.8], [0.656, 3.639, 13.627], [6.038, 4.219, 13.68], [0.957, 0.44, 11.365], [1.631, 5.286, 14.04], [3.307, 1.311, 12.406], [9.777, 6.307, 14.876], [8.152, 9.984, 14.384], [6.849, 2.903, 12.257], [4.575, 2.817, 13.968], [7.095, 3.556, 15.252], [8.95, 1.654, 17.12], [1.172, 1.3, 17.056], [8.498, 5.048, 15.699], [2.022, 5.243, 16.69]]}, "structure_after_r2SCAN": {"cell_angstrom": [10.5, 10.5, 28.0], "elements": "O O O O O Si Si Si Si O Si Si O O O O O O O O Si Si O O Si Si O O O O Si O O Si Si O O Si O O Si Si Si Si O Si O O O O O O Si Si O O O Si O O O O O Si O O O O O Si O O Hf O Hf Hf Hf Hf O O O O O O O O O O O Hf O O O O O O O O O O O O O O Hf Hf Hf O O O O O Hf Hf Hf O O O O O Hf Hf Hf Hf Hf Hf O Hf O Hf Hf O O O O O Hf Hf O O Hf O O O Be O Sc Sc Sc Sc Sc O O O O Be O O O O O Sc O", "tags": "0110100111100100111001010110001111000011111110111000011100000000001110012211112111212112212221211212122112122121212112121221222211221111212221121111111111111111111", "positions_angstrom": [[1.5, 6.109, 8.438], [9.28, 0.413, 9.576], [7.336, 5.522, 13.117], [9.453, 1.032, 5.111], [9.557, 6.7, 12.194], [4.208, 8.184, 6.116], [9.647, 2.476, 5.906], [8.409, 5.503, 11.954], [10.369, 7.846, 11.263], [3.499, 9.375, 10.187], [8.314, 4.445, 9.21], [3.072, 6.487, 8.304], [7.533, 4.379, 7.807], [1.162, 2.856, 11.809], [8.498, 3.562, 5.492], [2.8, 2.696, 7.43], [2.351, 1.696, 9.728], [9.134, 3.995, 12.14], [3.888, 7.866, 12.286], [9.347, 2.106, 7.469], [7.524, 4.675, 6.22], [8.215, 2.721, 11.524], [7.769, 8.031, 7.549], [1.881, 0.155, 14.182], [6.704, 9.218, 7.579], [10.468, 6.393, 8.605], [5.427, 8.125, 14.392], [3.265, 4.152, 5.345], [8.193, 6.123, 5.836], [9.105, 8.671, 5.309], [1.917, 1.57, 11.268], [9.503, 9.197, 11.58], [8.083, 8.216, 13.897], [9.8, 0.216, 11.073], [9.963, 10.041, 5.622], [0.976, 9.902, 5.103], [5.645, 8.907, 6.394], [2.952, 1.328, 8.294], [5.592, 0.308, 10.971], [8.987, 1.356, 11.917], [4.163, 7.22, 13.737], [3.07, 7.984, 10.902], [6.945, 7.902, 15.018], [3.011, 1.356, 13.961], [9.796, 4.938, 8.804], [2.338, 2.895, 5.873], [9.568, 4.629, 17.07], [3.472, 6.781, 9.866], [8.203, 2.987, 9.923], [3.351, 7.867, 7.469], [0.69, 3.065, 5.741], [9.98, 10.101, 7.244], [4.397, 5.188, 5.984], [4.872, 10.156, 9.708], [5.878, 9.113, 8.972], [4.479, 5.642, 13.562], [5.934, 4.643, 5.781], [2.359, 10.478, 5.718], [3.961, 5.355, 7.552], [3.424, 9.337, 5.296], [2.252, 0.192, 7.35], [2.692, 1.472, 5.123], [4.458, 0.77, 8.558], [8.807, 7.499, 6.442], [10.143, 7.243, 7.306], [4.354, 6.725, 5.369], [10.009, 7.367, 9.788], [6.962, 0.24, 13.765], [7.839, 5.475, 10.421], [9.003, 0.622, 8.026], [7.481, 0.161, 7.596], [1.477, 7.922, 11.313], [3.569, 4.609, 22.132], [4.719, 2.858, 22.557], [7.305, 8.295, 18.276], [7.635, 1.063, 18.47], [0.052, 8.197, 18.438], [1.088, 6.624, 15.189], [9.969, 2.868, 22.561], [1.107, 9.891, 18.946], [7.175, 9.076, 16.143], [1.093, 2.894, 18.718], [2.277, 2.866, 22.508], [8.912, 6.911, 18.312], [5.04, 4.609, 20.743], [0.709, 8.252, 16.57], [6.536, 6.402, 18.888], [5.039, 8.111, 20.741], [9.966, 9.867, 22.556], [5.08, 9.937, 16.201], [7.524, 9.865, 22.507], [7.566, 8.115, 20.549], [5.04, 1.112, 20.738], [9.364, 0.051, 14.417], [2.275, 9.863, 22.504], [7.008, 6.472, 15.743], [3.65, -0.018, 17.356], [2.319, 1.118, 20.549], [8.914, 9.517, 18.385], [2.317, 8.116, 20.544], [2.053, 2.612, 14.506], [4.716, 9.862, 22.554], [4.714, 6.36, 22.556], [6.216, 1.116, 16.613], [5.383, 2.93, 17.085], [0.905, 9.868, 21.031], [2.264, 1.026, 18.282], [7.568, 4.614, 20.552], [9.965, 6.364, 22.557], [9.604, 3.016, 15.02], [7.523, 6.368, 22.507], [6.849, 4.486, 17.327], [6.158, 2.862, 21.032], [0.511, 9.917, 15.246], [0.908, 2.868, 21.033], [3.92, 5.603, 18.439], [8.859, 2.85, 18.73], [7.569, 1.117, 20.55], [6.368, 9.972, 18.889], [7.526, 2.865, 22.508], [2.223, 4.732, 18.348], [3.567, 8.111, 22.13], [8.818, 8.114, 22.135], [8.279, 4.928, 18.616], [6.154, 6.361, 21.032], [8.821, 4.614, 22.136], [2.273, 6.366, 22.5], [3.572, 1.111, 22.132], [1.006, 6.335, 18.892], [10.152, 2.658, 17.141], [6.156, 9.863, 21.031], [-0.211, 8.116, 20.745], [5.223, 8.071, 17.202], [6.201, 2.532, 18.864], [4.695, 4.564, 15.982], [2.98, 7.345, 14.821], [8.821, 1.117, 22.136], [5.336, 6.095, 17.234], [-0.209, 1.12, 20.745], [2.318, 4.611, 20.547], [0.903, 6.365, 21.028], [3.497, 2.772, 17.772], [4.3, 0.445, 14.557], [-0.211, 4.616, 20.743], [9.461, 7.368, 13.83], [0.288, 8.205, 14.038], [3.125, 4.345, 14.724], [7.988, 1.537, 15.033], [5.479, 1.077, 12.73], [0.459, 3.54, 13.494], [5.865, 4.131, 13.583], [0.873, 0.326, 11.261], [1.524, 5.179, 13.774], [3.169, 1.207, 12.272], [9.65, 6.091, 14.733], [8.182, 9.799, 13.784], [6.758, 2.751, 12.214], [4.386, 2.772, 13.76], [6.931, 3.286, 15.034], [8.781, 1.244, 16.821], [0.948, 1.005, 16.745], [8.323, 4.797, 15.466], [1.869, 5.079, 16.386]]}, "run_times": ["melt and quench of 2 cells with the learned potential PET-MAD, 64 runs (163 atoms): 2,626 to 5,977 s each on 4 vCPUs (AMD EPYC, Intel Xeon).", "r²SCAN relaxation, 128 runs (163 atoms): 97 to 1,027 s each on 16 vCPUs (AMD EPYC, Intel Xeon).", "HSE06 single point, 4 runs (163 atoms): 608 to 987 s each on 16 vCPUs (AMD EPYC, Intel Xeon)."]}